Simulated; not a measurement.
{"formula": "NbFeSb", "space_group": "F-43m", "property": "sound speeds, the Debye temperature, and rough estimates of the thermal conductivity", "method": {"name": "Christoffel's equation for sound, starting from the crystal as relaxed in r²SCAN", "program": "dft", "run_in": "r²SCAN", "by_quantity": ["Debye temperature, longitudinal speed of sound, transverse speed of sound: r²SCAN, from the elastic constants"], "in_general": "The elastic constants, from strained cells in the ground state's own method, give the speeds and the Debye temperature. Cahill's model gives the conductivity of a glass, and Slack's formula a rough one for the crystal, with no scattering calculated and the anharmonicity guessed from Poisson's ratio. In our test on 51 measured crystals, with r²SCAN's elastic constants, Slack's was typically off by a factor of 2.6, either way. The ground state's own program gives the stresses. Our own scripts fit the elastic constants to them, and apply the published formulas."}, "values": {"longitudinal_sound_speed_of_a_polycrystal_in_km/s": 5.87, "shear_sound_speed_of_a_polycrystal_in_km/s": 3.21, "Debye_mean_of_the_sound_speeds_in_km/s": 3.56, "highest_sound_speed_in_any_direction_in_km/s": 6.29, "lowest_sound_speed_in_any_direction_in_km/s": 2.88, "acoustic_impedance_of_a_polycrystal_in_MRayl": 50.7, "Debye_temperature_from_the_elastic_constants_in_K": 409, "least_lattice_thermal_conductivity_at_300_K_by_Cahill's_model_in_W/(m_K)": 0.9, "lattice_thermal_conductivity_at_300_K_by_Slack's_formula_in_W/(m_K)": 28.0}, "structure": {"cell": {"a": 5.925}, "sites": [["Nb", "4a", 0, 0, 0], ["Fe", "4c", 0.25, 0.25, 0.25], ["Sb", "4b", 0.5, 0.5, 0.5]], "relaxed_in": "r²SCAN", "starting_structure": "a calculated one from the Materials Project"}, "notes_on_the_results": {"notes": ["Sound, from the elastic constants by the DFT code's r²SCAN: in a polycrystal 5.87 km/s lengthwise and 3.21 in shear, from a bulk modulus of 179 GPa, a shear modulus of 89.0 GPa and a density of 8.64 g/cm³. Its acoustic impedance is 50.7 MRayl.", "The three waves' speeds in km/s are 6.29, 2.88 and 2.88 along a. Over all directions they range from 2.88 to 6.29.", "Debye temperature: 409 K, from a mean speed of 3.56 km/s, which is over the single crystal's directions and weights the slowest waves most.", "Cahill's model gives 0.90 W/(m K) at 300 K for the conductivity that its lattice would have as a glass, which is roughly the least that it could have.", "Slack's formula gives 28 W/(m K) at 300 K, for 3 atoms in the primitive cell and a Grüneisen parameter of 1.69, which is only guessed from Poisson's ratio, 0.29. No scattering of phonons was calculated."]}, "run_times": {"this_calculation": ["r²SCAN relaxation in a fixed cell for the elastic constants, 2 runs (3 atoms, 1,024 k-points, 3 steps): 15 to 16 s each on 4 vCPUs (AMD EPYC)."]}}